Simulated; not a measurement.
{"formula": "Y4SbTe3", "space_group": "Pm-3m", "property": "orbital make-up of the electronic states", "method": {"name": "r²SCAN+rVV10, with Löwdin's projections of the states", "program": "our DFT code", "known_error": "In our tests on 61 crystals, our DFT code and VASP agreed within 0.05 eV on a centre and 1 point on a share nine times in ten, but another choice of orbitals often changes a share by 10 to 60% of itself, and typically moves a centre by 0.1 eV, or by 0.3 for an early metal's d and 0.7 for a metal's p."}, "notes": ["Our DFT code projects the states on free atoms' orbitals, made orthogonal by Löwdin's method, and our own script averages over energy, so counts and shares are approximate.", "A shell's centre is the mean energy of the middle 80% of its filled states, over all its element's atoms, and its marks are the means around their 10% and 90% points. Its count includes its share of the bonds, so a formally empty shell has one too.", "Energies are from the Fermi level, and states are counted down to −17 eV. A shell may have gaps between its marks, so its centre is a mean and needn't be a level. Weight in a distant band can pull a mark far out, and the centre too.", "Densities of states are of both spins, and are converged to about 5%, except beside narrow peaks and in dips. Those at the Fermi level are averaged over about 0.1 eV, so beside a steep edge they take in its tail.", "The rest of the states lies in shells that aren't named, such as most elements' outer s, or in no orbital, as between the atoms. Most metals' empty p shells aren't projected on, so their neighbours' counts and shares take in part of that weight.", "The d shell of Y is wide enough to take in part of the neighbours' states, so its weight in the filled states and at the Fermi level can be too high.", "These states are calculated without spin–orbit coupling, which would split Sb 5p and Te 5p."], "values": {"filled_shells": {"Y 4d": {"electrons_per_atom": 2.2, "centre_eV": null, "lower_mark_eV": null, "upper_mark_eV": -0.3}, "Sb 5s": {"electrons_per_atom": 1.5, "centre_eV": -10.1, "lower_mark_eV": -10.3, "upper_mark_eV": -9.3}, "Sb 5p": {"electrons_per_atom": 3.9, "centre_eV": -3.12, "lower_mark_eV": -4.8, "upper_mark_eV": -2.2}, "Te 5s": {"electrons_per_atom": 1.6, "centre_eV": -12.99, "lower_mark_eV": -13.3, "upper_mark_eV": -12.7}, "Te 5p": {"electrons_per_atom": 4.5, "centre_eV": -4.69, "lower_mark_eV": -5.8, "upper_mark_eV": -3.5}}, "states_at_the_fermi_level_per_eV_per_atom": 0.48, "mean_states_per_eV_per_atom_in_ranges_from_the_fermi_level": {"−1.5 to 0 eV": 0.25, "−0.3 to 0 eV": 0.41, "0 to 0.3 eV": 0.55, "0 to 1.5 eV": 0.86}, "shares_at_the_fermi_level_percent": {"Y 4d": 84, "Te 5p": 6, "Sb 5p": 3, "Te 5s": 1, "the rest": 7}, "states_at_the_fermi_level_per_eV_per_atom_of_its_element": {"Y 4d": 0.81, "Sb 5s": 0.004, "Sb 5p": 0.097, "Te 5s": 0.007, "Te 5p": 0.072}}, "structure": {"cell": {"a": 6.146}, "sites": [["Y", "1a", 0, 0, 0], ["Y", "3c", 0, 0.5, 0.5], ["Sb", "1b", 0.5, 0.5, 0.5], ["Te", "3d", 0.5, 0, 0]], "relaxed_in": "r²SCAN+rVV10", "starting_structure": "a calculated one from the Alexandria database"}, "ground_state": {"method": "r²SCAN+rVV10", "program": "our DFT code", "energy_above_hull_meV_per_atom": 14, "magnetic_order": "none"}, "notes_on_the_results": {"notes": ["Part of Y 4d lies far down, among the s bands, which pull its lower mark down to −9.0 eV, and can pull its centre too, which comes out at −3.40 eV, so neither is given as a value.", "Within 1.5 eV of the Fermi level the density of states, per eV and atom and averaged over about 0.1 eV, is highest (1.38) at +1.30 eV. Within 1.5 eV of the Fermi level it is lowest (0.059) at the lower end of that range."]}, "run_times": {"this_property": ["Our DFT code, r²SCAN+rVV10 single point with density of states (8 atoms, 6×6×6 k-mesh, 11×11×11 k-mesh for the density of states): 29 s on 4 vCPUs (AMD EPYC)."]}}